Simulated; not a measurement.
{"formula": "BiGaGeO5", "space_group": "C2/c", "property": "infrared spectrum", "method": {"name": "r²SCAN, from the harmonic vibrations at Γ and the Born charges", "program": "dft", "known_error": "In our tests of r²SCAN on 200 measured infrared and Raman lines of 41 crystals, half of the frequencies were within 1.6% and nine in ten within 7%, soft ones worst, but no intensity was compared with a measurement."}, "notes": ["By symmetry, the optical modes are 9Ag + 12Bg, seen in Raman spectra alone; and 11Au + 13Bu, seen in infrared spectra alone.", "Only a few kinds of bond are examined in naming a mode's motion, so it may also stretch others.", "The lines are at their harmonic, transverse frequencies. Stability away from Γ wasn't calculated. Intensities are areas, averaged over directions and for a mole of the formula as it's written. A relative one has the largest as 100, and is null where symmetry forbids the line. Brackets give the direction of the field that is absorbed. Only the main shares of the kinetic energy are given.", "The values leave out spin–orbit coupling.", "The remaining notes are on the crystal's structure and ground state.", "With spin–orbit coupling a gap in r²SCAN is usually too narrow, so it needn't be nearer the real one than the gap without."], "caution": "Some of these results are doubtful; see the notes after them.", "values": {"infrared_active_lines": 24, "strongest_line_cm-1": 655, "its_intensity_km_per_mol": 892, "total_intensity_km_per_mol": 6449, "highest_polar_longitudinal_frequency_cm-1": 808, "lines": [{"frequency_cm-1": 10, "symmetry": "Bu (⊥ b)", "relative_intensity": 40, "raman_active": false, "kinetic_energy": "Bi 48%, O 24%"}, {"frequency_cm-1": 32, "symmetry": "Bg", "relative_intensity": null, "raman_active": true, "kinetic_energy": "Bi 82%, O 15%"}, {"frequency_cm-1": 80, "symmetry": "Bu (⊥ b)", "relative_intensity": 23, "raman_active": false, "kinetic_energy": "Bi 39%, Ga 28%, O 21%"}, {"frequency_cm-1": 82, "symmetry": "Bg", "relative_intensity": null, "raman_active": true, "kinetic_energy": "Bi 57%, O 27%, Ge 16%"}, {"frequency_cm-1": 97, "symmetry": "Bg", "relative_intensity": null, "raman_active": true, "kinetic_energy": "O 73%, Ge 18%"}, {"frequency_cm-1": 102, "symmetry": "Au (∥ b)", "relative_intensity": 24, "raman_active": false, "kinetic_energy": "Bi 36%, O 28%, Ga 21%"}, {"frequency_cm-1": 105, "symmetry": "Ag", "relative_intensity": null, "raman_active": true, "kinetic_energy": "Bi 88%"}, {"frequency_cm-1": 135, "symmetry": "Bg", "relative_intensity": null, "raman_active": true, "kinetic_energy": "O 47%, Bi 40%"}, {"frequency_cm-1": 158, "symmetry": "Ag", "relative_intensity": null, "raman_active": true, "kinetic_energy": "Ge 46%, O 44%"}, {"frequency_cm-1": 174, "symmetry": "Bu (⊥ b)", "relative_intensity": 6, "raman_active": false, "kinetic_energy": "Ga 61%, O 28%"}, {"frequency_cm-1": 187, "symmetry": "Au (∥ b)", "relative_intensity": 28, "raman_active": false, "kinetic_energy": "Ga 71%, O 24%"}, {"frequency_cm-1": 192, "symmetry": "Bu (⊥ b)", "relative_intensity": 31, "raman_active": false, "kinetic_energy": "O 55%, Ga 39%"}, {"frequency_cm-1": 209, "symmetry": "Bg", "relative_intensity": null, "raman_active": true, "kinetic_energy": "Ge 61%, O 31%"}, {"frequency_cm-1": 213, "symmetry": "Au (∥ b)", "relative_intensity": 49, "raman_active": false, "kinetic_energy": "Ga 72%, O 25%"}, {"frequency_cm-1": 220, "symmetry": "Bu (⊥ b)", "relative_intensity": 31, "raman_active": false, "kinetic_energy": "Ga 42%, O 27%, Ge 27%"}, {"frequency_cm-1": 235, "symmetry": "Au (∥ b)", "relative_intensity": 0, "raman_active": false, "kinetic_energy": "O 73%"}, {"frequency_cm-1": 237, "symmetry": "Bu (⊥ b)", "relative_intensity": 23, "raman_active": false, "kinetic_energy": "O 52%, Ga 38%"}, {"frequency_cm-1": 260, "symmetry": "Bu (⊥ b)", "relative_intensity": 18, "raman_active": false, "kinetic_energy": "O 86%"}, {"frequency_cm-1": 268, "symmetry": "Bu (⊥ b)", "relative_intensity": 35, "raman_active": false, "kinetic_energy": "O 56%, Ge 25%, Ga 17%"}, {"frequency_cm-1": 274, "symmetry": "Bg", "relative_intensity": null, "raman_active": true, "kinetic_energy": "O 72%, Ge 27%"}, {"frequency_cm-1": 277, "symmetry": "Ag", "relative_intensity": null, "raman_active": true, "kinetic_energy": "O 83%, Ge 17%"}, {"frequency_cm-1": 281, "symmetry": "Bg", "relative_intensity": null, "raman_active": true, "kinetic_energy": "O 98%"}, {"frequency_cm-1": 311, "symmetry": "Au (∥ b)", "relative_intensity": 27, "raman_active": false, "kinetic_energy": "O 42%, Ge 32%, Ga 25%"}, {"frequency_cm-1": 326, "symmetry": "Ag", "relative_intensity": null, "raman_active": true, "kinetic_energy": "O 97%"}, {"frequency_cm-1": 343, "symmetry": "Au (∥ b)", "relative_intensity": 4, "raman_active": false, "kinetic_energy": "Ga 60%, O 33%"}, {"frequency_cm-1": 364, "symmetry": "Bu (⊥ b)", "relative_intensity": 40, "raman_active": false, "kinetic_energy": "O 84%"}, {"frequency_cm-1": 369, "symmetry": "Ag", "relative_intensity": null, "raman_active": true, "kinetic_energy": "O 96%"}, {"frequency_cm-1": 390, "symmetry": "Bg", "relative_intensity": null, "raman_active": true, "kinetic_energy": "O 79%, Ge 20%"}, {"frequency_cm-1": 393, "symmetry": "Au (∥ b)", "relative_intensity": 25, "raman_active": false, "kinetic_energy": "O 88%"}, {"frequency_cm-1": 393, "symmetry": "Bu (⊥ b)", "relative_intensity": 56, "raman_active": false, "kinetic_energy": "O 70%, Ge 24%"}, {"frequency_cm-1": 412, "symmetry": "Bg", "relative_intensity": null, "raman_active": true, "kinetic_energy": "O 91%"}, {"frequency_cm-1": 415, "symmetry": "Ag", "relative_intensity": null, "raman_active": true, "kinetic_energy": "O 95%"}, {"frequency_cm-1": 441, "symmetry": "Au (∥ b)", "relative_intensity": 0, "raman_active": false, "kinetic_energy": "O 90%"}, {"frequency_cm-1": 542, "symmetry": "Ag", "relative_intensity": null, "raman_active": true, "kinetic_energy": "O 94%"}, {"frequency_cm-1": 555, "symmetry": "Au (∥ b)", "relative_intensity": 64, "raman_active": false, "kinetic_energy": "O 94%"}, {"frequency_cm-1": 617, "symmetry": "Bg", "relative_intensity": null, "raman_active": true, "kinetic_energy": "O 91%"}, {"frequency_cm-1": 655, "symmetry": "Bu (⊥ b)", "relative_intensity": 100, "raman_active": false, "kinetic_energy": "O 85%", "motion": "stretches Ge–O"}, {"frequency_cm-1": 696, "symmetry": "Bg", "relative_intensity": null, "raman_active": true, "kinetic_energy": "O 86%", "motion": "stretches Ge–O"}, {"frequency_cm-1": 705, "symmetry": "Au (∥ b)", "relative_intensity": 33, "raman_active": false, "kinetic_energy": "O 86%", "motion": "stretches Ge–O"}, {"frequency_cm-1": 713, "symmetry": "Ag", "relative_intensity": null, "raman_active": true, "kinetic_energy": "O 87%", "motion": "stretches Ge–O"}, {"frequency_cm-1": 726, "symmetry": "Bu (⊥ b)", "relative_intensity": 33, "raman_active": false, "kinetic_energy": "O 88%"}, {"frequency_cm-1": 770, "symmetry": "Bu (⊥ b)", "relative_intensity": 27, "raman_active": false, "kinetic_energy": "O 86%", "motion": "stretches Ge–O"}, {"frequency_cm-1": 787, "symmetry": "Ag", "relative_intensity": null, "raman_active": true, "kinetic_energy": "O 99%", "motion": "stretches Ge–O"}, {"frequency_cm-1": 788, "symmetry": "Au (∥ b)", "relative_intensity": 5, "raman_active": false, "kinetic_energy": "O 97%", "motion": "stretches Ge–O"}, {"frequency_cm-1": 807, "symmetry": "Bg", "relative_intensity": null, "raman_active": true, "kinetic_energy": "O 89%", "motion": "stretches Ge–O"}]}, "structure": {"cell": {"a": 6.681, "b": 9.073, "c": 6.985, "beta": 112.54}, "sites": [["Bi", "4e", 0, 0.3136, 0.25], ["Ga", "4a", 0, 0, 0], ["Ge", "4e", 0, 0.6758, 0.25], ["O", "4e", 0, 0.076, 0.25], ["O", "8f", 0.1097, 0.2107, 0.6069], ["O", "8f", 0.192, 0.4332, 0.9364]], "relaxed_in": "r²SCAN", "starting_structure": "a calculated one from the Alexandria database"}, "ground_state": {"method": "r²SCAN", "program": "dft", "energy_above_hull_meV_per_atom": 39, "magnetic_order": "none"}, "notes_on_the_results": {"notes": ["The Born charges, as means over directions and each element's atoms, are 4.68 for Bi, 3.52 for Ga, 3.40 for Ge and −2.32 for O. A line's dipole needn't follow from the mean Born charges, since their principal values run from 3.69 to 5.38 for Bi, from 2.75 to 4.01 for Ga and from −3.06 to −1.39 for O.", "The polar mode at 10 cm⁻¹ is so soft that a small error in the forces would move it far.", "The lowest vibration at Γ, at 10 cm⁻¹, is too near zero to tell whether the crystal would distort.", "The remaining notes are on the crystal's structure and ground state.", "Without spin–orbit coupling, a wide gap in r²SCAN of an oxide of Bi is typically within about 10% of the measured edge of absorption."]}, "run_times": {"this_property": ["r²SCAN DFPT Γ-point phonons, permittivity and Born charges with their ground state (16 atoms, 48 k-points, further k-points of its own for the field's response): 26 s on 16 vCPUs (AMD EPYC).", "r²SCAN DFPT Γ-point phonons with their ground state (16 atoms, 192 k-points): 98 s on 16 vCPUs (Intel Xeon).", "Together these used 33 vCPU-minutes."]}}